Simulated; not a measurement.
{"formula": "Rb3Ag2CaBr9", "space_group": "P-3m1", "property": "band gap", "method": {"name": "HSE06, without phonons or spin–orbit coupling", "program": "dft", "known_error": "In our tests HSE06 closed several narrow gaps, of up to 0.3 eV, and an optical one of 0.75 eV. A zero can also be false where the real crystal has a lower symmetry."}, "notes": ["The calculation keeps the crystal's symmetry, so it could miss a gap that needs orbitals or charges to order, or atoms to pair."], "caution": "The crystal's structure or ground state is in some doubt; see the notes after the results.", "structure": {"cell": {"a": 7.664, "c": 9.461}, "sites": [["Rb", "1a", 0, 0, 0], ["Rb", "2d", "1/3", "2/3", 0.3354], ["Ag", "2d", "1/3", "2/3", 0.8436], ["Ca", "1b", 0, 0, 0.5], ["Br", "3e", 0.5, 0, 0], ["Br", "6i", 0.1699, 0.8301, 0.6753]], "relaxed_in": "r²SCAN+rVV10", "starting_structure": "a calculated one from the Alexandria database"}, "values": {"band_gap_eV": 0.0}, "ground_state": {"method": "r²SCAN+rVV10", "program": "dft", "energy_above_hull_meV_per_atom": 55, "band_gap_eV": 0.0, "magnetic_order": "none"}, "notes_on_the_results": {"notes": ["The remaining notes are on the crystal's structure and ground state.", "The ground state's Fermi level lies about 0.2 eV below a gap of about 3.3 eV, with 2 holes between them for every 15 atoms.", "By the formula's charges, there are holes on its Ag or its anions, which r²SCAN+rVV10 may spread too far. So the real crystal may have moments or a gap, as most other salts with such holes do in our calculations."]}, "run_times": {"this_property": ["HSE06 single point with band energies (15 atoms, 36 k-points, bands at 5 k-points): 26 s on 16 vCPUs (AMD EPYC).", "HSE06 single point (15 atoms, 36 k-points): 25 s on 16 vCPUs (Intel Xeon).", "Together these used 14 vCPU-minutes."]}}